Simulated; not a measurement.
{"formula": "MnCO3", "space_group": "R-3c", "property": "the elastic constants, and the bulk, shear and Young's moduli", "method": {"name": "small strains, starting from the crystal as relaxed in revTPSS", "program": "VASP 6.6.1", "run_in": "revTPSS", "as_run": ["VASP strained the relaxed crystal, in revTPSS."], "by_quantity": ["bulk modulus: revTPSS, Hill's mean"], "in_general": "The cell is strained slightly along each independent direction, its atoms are relaxed, and the elastic constants are read from the stresses, in the ground state's own method and magnetic order. The moduli are Hill's means for a dense polycrystal at 0 K. They say how a perfect crystal gives at first, and nothing of when it yields or breaks. Our DFT code, VASP or ABINIT gives the forces and stresses, and our own scripts fit the constants to them. Outside our DFT code they also relax the atoms, and they correct VASP's stress for its cutoff."}, "notes": ["VASP strained the relaxed crystal, in revTPSS."], "structure": {"cell": {"a": 4.786, "c": 15.63}, "sites": [["Mn", "6b", 0, 0, 0], ["C", "6a", 0, 0, 0.25], ["O", "18e", 0.2707, 0, 0.25]], "relaxed_in": "revTPSS", "starting_structure": "a measured one from the Crystallography Open Database"}, "values": {"bulk_modulus_in_GPa": 101, "shear_modulus_in_GPa": 43, "Young's_modulus_in_GPa": 113}, "notes_on_the_results": {"notes": ["Elastic constants in GPa (atoms relaxed under strains of about 1%, x along a and y in the plane of a and b): C₁₁ = 200, C₁₂ = 86.0, C₁₃ = 67.6, C₃₃ = 114, C₄₄ = 38.5, C₁₄ = 15.4.", "A polycrystal, by Hill's mean: bulk modulus 101 GPa, shear modulus 43.1 GPa, Young's modulus 113 GPa, Poisson's ratio 0.31."]}, "run_times": {"this_calculation": ["The learned potential PET-OMat, finite-difference Hessian to precondition DFT's relaxation, 5 runs (10 atoms): 11 to 13 s each on 4 vCPUs (AMD EPYC), summing to 57 s.", "VASP, revTPSS relaxation in a fixed cell for the elastic constants, 5 runs (10 atoms, 196 k-points, spin-polarised): from 4.2 min to 7.9 min (both of those: 3 steps) on 16 vCPUs, summing to 30 min.", "Together these used 8.1 vCPU-hours."]}}